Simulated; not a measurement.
{"formula": "BaSrH2Se", "space_group": "Cmcm", "property": "spin–orbit splittings at the band edges", "method": {"name": "r²SCAN with spin–orbit coupling", "program": "dft", "known_error": "In our tests on 11 semiconductors with no atom heavier than tellurium, r²SCAN's split-off energies were typically 5% under the measured ones (in Carrier and Wei, arXiv:cond-mat/0403409), while its gaps are usually too narrow, and its spin splittings have had only one test against measurement (Sakano et al., arXiv:1205.3005)."}, "notes": ["The bands, and so the gap, were made self-consistent with spin–orbit coupling, with no atom moved.", "The crystal has an inversion, which with time reversal keeps every level twofold, so no band's spins are split.", "Coordinates of k are in the reciprocal axes of the conventional cell.", "The remaining notes are on the crystal's structure and ground state.", "The gap in r²SCAN is typically 20 to 30% too narrow, by our tests."], "values": {"r²SCAN_gap_without_the_coupling_eV": 2.94, "r²SCAN_gap_with_the_coupling_eV": 2.91, "valence_top_at": "zone-boundary point k = (0, 1, 0)", "conduction_bottom_at": "zone-boundary point k = (0, 1, 0)", "valence_spin_splitting_meV": 0, "valence_spin_splitting_coefficient_α_eV_Å": 0, "conduction_spin_splitting_meV": 0, "conduction_spin_splitting_coefficient_α_eV_Å": 0}, "structure": {"cell": {"a": 4.3, "b": 13.315, "c": 8.32}, "sites": [["Ba", "4c", 0, 0.2621, 0.25], ["Sr", "4a", 0, 0, 0], ["H", "8f", 0, 0.1784, 0.5668], ["Se", "4c", 0, 0.5512, 0.25]], "relaxed_in": "r²SCAN", "starting_structure": "a calculated one from the Alexandria database"}, "ground_state": {"method": "r²SCAN", "program": "dft", "energy_above_hull_meV_per_atom": 39, "magnetic_order": "none"}, "notes_on_the_results": {"notes": ["Without the coupling, neither edge is a threefold level that lies clear of the other bands, so no split-off energy is given."]}, "run_times": {"this_property": ["r²SCAN+SOC single point with band energies (10 atoms, 48 k-points, with a search for the band edges over many further k-points): 15 s on 16 vCPUs (Intel Xeon)."]}}